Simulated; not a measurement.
{"formula": "LaGeS3", "space_group": "P2_1/c", "property": "Seebeck coefficient against doping and temperature", "of": {"carriers": "electrons"}, "method": {"name": "Boltzmann equation at a constant relaxation time, on r²SCAN's bands with spin–orbit coupling", "program": "The DFT code and BoltzTraP2 26.3.1", "known_error": "In our only tests with gaps over 1 eV in r²SCAN, on three oxides and TiCoSb, whose gaps reach 2.2 eV, it fell short of all 14 measured coefficients, typically by a third. Our checks add no k-points between the lines that a note describes, so a value can occasionally be off by several times what they show, above all where many bands cross near an edge, as in a supercell."}, "notes": ["Each mass is that of one parabolic band with as many electrons and the same conductivity or Seebeck coefficient.", "The values without an axis are for grains of all orientations side by side. In so low a symmetry the axes are the conductivity's principal ones, which are found anew at each doping and temperature.", "While one sign of carrier conducts, the coefficient depends on how the relaxation time changes with energy, and not on its length. The second set of values has scattering in proportion to the density of states, which in doped crystals missed measurements by more, nearly always falling short, and sometimes had the wrong sign.", "The highest power factor is sought among the dopings of 10¹⁷ to 10²¹ per cm³ that give the coefficient the carriers' own sign, and leave the Fermi level within 0.5 eV of the gap.", "Doping only moves the Fermi level in the static crystal's bands, which is crude at 10²¹ per cm³. Phonon drag and polarons are left out, and whether the crystal can be so doped or so heated isn't calculated.", "The remaining notes are on the crystal's structure and ground state.", "The gap in r²SCAN is typically 20 to 30% too narrow, by our tests."], "structure": {"cell": {"a": 6.782, "b": 7.669, "c": 11.247, "beta": 124.44}, "sites": [["La", "4e", 0.2139, 0.1254, 0.2528], ["Ge", "4e", 0.1502, 0.604, 0.0711], ["S", "4e", 0.0697, 0.1801, 0.9298], ["S", "4e", 0.2921, 0.6878, 0.9452], ["S", "4e", 0.4193, 0.0198, 0.777]], "relaxed_in": "r²SCAN", "starting_structure": "a calculated one from the Alexandria database"}, "values": {"net_doping_per_cm3": [1e+18, 1e+19, 1e+20, 1e+21], "seebeck_coefficient_microvolt_per_K": {"300 K": [-576, -379, -196, -67], "600 K": [-689, -491, -297, -123], "900 K": [-754, -555, -358, -168]}, "seebeck_coefficient_with_scattering_by_density_of_states_microvolt_per_K": {"300 K": [-504, -308, -125, 12], "600 K": [-613, -414, -220, -42], "900 K": [-685, -487, -290, -98]}, "seebeck_coefficient_by_axis_microvolt_per_K": {"best conducting": {"300 K": [-570, -373, -186, -39], "600 K": [-668, -470, -274, -94], "900 K": [-731, -533, -335, -144]}, "second": {"300 K": [-586, -390, -211, -89], "600 K": [-711, -513, -319, -143], "900 K": [-770, -572, -374, -183]}, "third": {"300 K": [-593, -398, -225, -130], "600 K": [-749, -552, -358, -182], "900 K": [-805, -607, -409, -217]}}, "conductivity_over_relaxation_time_1e18_per_ohm_m_s": {"300 K": [0.019, 0.19, 1.8, 11], "600 K": [0.011, 0.11, 1.0, 7.1], "900 K": [0.0056, 0.056, 0.54, 4.3]}, "conductivity_over_relaxation_time_by_axis_1e18_per_ohm_m_s": {"best conducting": {"300 K": [0.038, 0.38, 3.5, 18], "600 K": [0.019, 0.19, 1.7, 11], "900 K": [0.0088, 0.087, 0.84, 6.3]}, "second": {"300 K": [0.017, 0.17, 1.6, 13], "600 K": [0.011, 0.11, 1.1, 8.2], "900 K": [0.0063, 0.062, 0.61, 5.1]}, "third": {"300 K": [0.0034, 0.033, 0.31, 3.1], "600 K": [0.0026, 0.026, 0.26, 2.4], "900 K": [0.0018, 0.018, 0.18, 1.6]}}, "fermi_level_above_the_conduction_band_bottom_eV": {"300 K": [-0.11, -0.05, 0.02, 0.13], "600 K": [-0.3, -0.18, -0.06, 0.08], "900 K": [-0.53, -0.35, -0.17, 0.02]}, "conductivity_mass_in_electron_masses": {"300 K": [1.4, 1.5, 1.6, 2.5], "600 K": [2.6, 2.6, 2.8, 4.0], "900 K": [5.0, 5.0, 5.2, 6.5]}, "seebeck_mass_in_electron_masses": {"300 K": [1.9, 1.9, 2.0, 2.3], "600 K": [2.3, 2.3, 2.3, 2.3], "900 K": [2.5, 2.5, 2.5, 2.4]}, "highest_power_factor_over_relaxation_time_1e10_W_per_m_K2_s": {"300 K": 7.4, "600 K": 13, "900 K": 13}, "doping_at_that_power_factor_per_cm3": {"300 K": 2e+20, "600 K": 4e+20, "900 K": 7e+20}, "seebeck_coefficient_at_that_power_factor_microvolt_per_K": {"300 K": -144, "600 K": -179, "900 K": -192}, "gap_of_these_bands_eV": 2.31}, "ground_state": {"method": "r²SCAN", "program": "dft", "energy_above_hull_meV_per_atom": 21, "magnetic_order": "none"}, "notes_on_the_results": {"notes": ["The bands have a gap of 2.31 eV, against a gap of 2.31 eV without spin–orbit coupling. r²SCAN puts empty f bands too low and filled ones too high, so these results would be unreliable if the narrow f bands of La lay near a band edge, which this calculation doesn't tell.", "Within 0.3 eV of their bottom, the conduction bands have minima at the zone-boundary point k = (0.5, 0, 0) (one valley), at a point near k = (0.23, 0, −0.44) (2 valleys, 0.12 eV higher), at Γ (one valley, 0.26 eV higher) and at the zone-boundary point k = (0.5, 0.5, −0.5) (one valley, 0.30 eV higher). Here k is in the reciprocal axes of the conventional cell. Valleys with a barrier of under 15 meV between them count as one. Where two bands cross, the interpolation can make the crossing look like a valley.", "The sums count the calculated bands' states within 1.2 eV of the band edges, with BoltzTraP2's limit on the Fermi function's argument (fd._FD_XMAX) set to 60. For the second set, our script finds the mean squared velocity at each energy in bins of 0.005 meV, on up to eight randomly shifted k-meshes. Some of the higher conduction bands in that range were left out, which can make the values at 900 K slightly off.", "BoltzTraP2 interpolated the bands from 356 k-points that symmetry leaves distinct, and misses further points near the edges by about 1 meV. The crystal's lattice planes lie up to 9.3 Å apart, so each k-point near a band edge was put on a line of 12 across the zone, at right angles to those planes. As a check, the sums were repeated with lines of half as many, and with a Fourier series that is smoother from one line to the next, each time with other random shifts. That changes the given tables of Seebeck coefficients and conductivities by 3% or less, with a coefficient's size taken as at least 86 μV/K and at most 500."]}, "run_times": {"this_property": ["r²SCAN+SOC single point with band energies, 2 runs (20 atoms, 24 k-points): 44 s (bands at 32 k-points) and 65 s (bands at 107 k-points) on 16 vCPUs.", "r²SCAN+SOC single point with band energies, 2 runs (20 atoms, 24 k-points): 92 s (bands at 129 k-points) and 2.4 min (bands at 130 k-points) on 16 vCPUs (Intel Xeon).", "BoltzTraP2, band interpolation and Boltzmann transport, 3 runs (20 atoms, 28 bands): from 13 s (182 irreducible k-points) to 14 s (356 irreducible k-points) on 4 vCPUs (AMD EPYC), summing to 41 s.", "BoltzTraP2, band interpolation and search for valleys (20 atoms, 28 bands, 103 irreducible k-points): 2 s on 4 vCPUs (AMD EPYC).", "Together these used 94 vCPU-minutes."]}}